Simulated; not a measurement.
{"title": "A matched pair for the selective deposition of W: WOCl₄, with no inhibitor, on W(110) and on Al₂O₃", "precursor": "WOCl₄ [tetrachlorooxotungsten]", "co-reactant": "H₂ [hydrogen]", "method": "Plane-wave PAW DFT, on periodic slabs. Learned potentials quenched any glass and proposed the poses and paths, and r²SCAN+rVV10 refined the lowest, so it gives the structures, bond lengths and charges. The other functionals' energies are single points on those structures, with hybrids only where the slab has a gap. A lower pose or path may exist, and only a few sorts of first reaction were searched.", "known_errors": "Such calculations failed our test of whether they predict a measured selectivity. A kinetic rule, which we fixed beforehand, turned their energies into a call of growth on one surface, on the other, or with no selectivity. It was right for 22 of 50 published cases (44%), where always saying “no selectivity” is right for 25. Of the 25 selective cases it got 6 and had 3 backwards, and it called 9 of the other 25 selective. Where all the functionals agreed it was right for 19 of 38. On 24 further cases it got 11, as does that same guess. This tests the slabs, the energies and that rule together, and says nothing of any one energy's accuracy. The simpler comparisons of rates that are given here weren't tested themselves, and neither they nor the methods' agreement should be read as a forecast of whether or where a film grows. Each surface is one small, ideal patch, which is taken to stay as it is. A rate is that of the most reactive site that was found, however scarce, so a face with few such sites can seem as reactive as one with many. Steps, grain boundaries, dirt, later reactions, the precursor's decomposition in the gas and the growth of nuclei are left out, so a ratio of first steps' rates isn't a film's selectivity. This method's transition states missed our check against measurements: r²SCAN+rVV10 put 18 of 19, mostly of small molecules on silicon and metals, lower against the gas than experiments do, and was off by 0.38 eV on average (76% of their mean size, or 3.7 decades in a rate at 250 °C), and rev-vdW-DF2 by 0.30 eV (59%). A second check judged r²SCAN+rVV10's mean errors by pass marks that we fixed beforehand. Its measurements are mostly of small molecules, and its desorptions mostly of weakly bound ones, near 200 K. The 55 free-energy barriers to desorption from metals were 22% off, mostly too high, which passes, but is no better than guessing one value for all (rev-vdW-DF2 was 30% off, mostly too low, and misses). Without Au and Ag r²SCAN+rVV10's error is 32%, which would miss. The 31 on bare oxides and graphite were 18% off, which passes (rev-vdW-DF2 was 29% off, and misses). The 20 prefactors of desorption were 1.5 decades off, mostly too high, which only just passes, but is no better than guessing one value for all. The 16 free-energy barriers to a first reaction on metals were 26% off, mostly too low, which misses (rev-vdW-DF2 was 26% off, mostly too low, and misses). The 14 free-energy barriers to a layer's decomposition on metals were 51% off, mostly too high, which misses, and is no better than guessing one value for all (rev-vdW-DF2 was 50% off, and misses). The worst was four times too high, in a perfect layer that left its fragments no free site, and 3 more layers gave no value. The 10 chances that a precursor reacts at a collision were 4.2 decades off, too high in 8, which misses, and is no better than guessing one value for all (rev-vdW-DF2 was 4.0 decades off, too high in 8, and misses). About half of those references are our estimates from the dose that saturates a face, whereas the calculation is for its best site. The 12 chances that H₂ or CH₄ reacts at a collision with a metal were 1.6 decades off, too high in 12, which passes (rev-vdW-DF2 was 1.0 decades off, too high in 10, and passes). The 43 full layers' densities were 27% off, which misses. On metals the outcome was right for 42 of 43 molecules that react on heating, and 18 of 27 that leave whole, which misses. Another 5 of its slowest cases hadn't ended. No rate was checked for a precursor of Mo, Ru or Hf, on a native oxide, or for any precursor on a layer. The Al₂O₃ slab isn't in its lowest form. The values here count from the slab as it was prepared, unless they say otherwise.", "definitions": "Energies are electronic ones, in eV, with no zero-point term. A binding energy, a top and a reaction energy count from the surface and the molecule apart, and are negative where they lie lower. A reaction's top is its highest saddle, or what stands in for one, and its products may lie higher still. Its barrier is that top above the whole molecule's bound state, as it's given. No barrier was searched between that state and the gas or a path's start, so the desorption barrier is taken as the binding's size. A reaction's values are those of the site where its path was followed, and its product may lie lower at another. A table of the fastest reaction's rates takes each method's own fastest at each temperature. A star marks what is bound to the surface, and ·H a molecule or ligand that has taken up a hydrogen.", "rates": {"about": "Rates are by transition-state theory, from each named method's energies on r²SCAN+rVV10's structures, with a value for each temperature. The spread is the range of the methods' logarithms. rev-vdW-DF2 and optB88-vdW are close kin, so their agreement shows little. Gases are ideal, with their translation, rigid rotation, symmetry number and spin. Calculated vibrations are r²SCAN+rVV10's harmonic ones, of the whole molecule and of the surface's light atoms that it engages. A small imaginary one counts as real, and any under 50 cm⁻¹ is raised to that. Estimated vibrations come from a rule of ours, which turns a gas's rigid motions into soft vibrations and is fitted to calculated ones, so their prefactors are only typical ones. On 919 calculated states, most of them outside that fit, it misses the free energy's thermal part by 12% on average (about 13-fold in a rate at 280 °C), and by far more with bulky ligands, so it's shifted to match a like calculated state where there is one. Every site is taken to cover 0.2 nm², to match the calculated one, to ignore its neighbours and to trap each molecule that strikes it while it's empty. Desorption follows from that by detailed balance. “At once” marks a constant over kT/h, about 10¹³ s⁻¹, where this theory fails and no spread is given. A reaction's rate is how fast an unreacted site is converted for good, if that were its only reaction. A product can fall back until its by-product leaves, or until a further step uses it up, which is assumed to take a second. Only the time that a site spends unreacted is counted, so a rate can exceed that step's. A reaction with no barrier, whose product lies below the bound molecule, is taken straight from the gas, with no wait as that molecule, so its rate is an upper limit. An H atom that splits off an arriving molecule on a metal is assumed not to return. The rate includes the wait for a molecule, so it can't exceed the collisions, and methods that all reach that limit may still differ on the barrier. Tunnelling, other conformers and a weakly bound molecule's free gliding are left out, so the spread isn't the whole error. These are single steps on an ideal face, and not rates of growth.", "celsius": [250, 400, 550], "pressures_Pa": {"precursor": 10, "co-reactant": 100}}, "surfaces": {"W(110)": {"is": "bare W(110)", "work_function_eV": {"r²SCAN+rVV10": 4.99}}, "Al₂O₃": {"is": "amorphous Al₂O₃ with 7.2 OH per nm²", "note": "This is one patch of 1.1 nm² of one glass, whose sites differ from each other and from other patches'.", "slab's_band_edges_from_the_vacuum_eV": {"r²SCAN+rVV10": {"highest_filled": -6.72, "lowest_empty": -2.14}, "HSE06-D3(BJ)": {"highest_filled": -7.6, "lowest_empty": -1.92}}}}, "precursor_on_the_clean_surfaces": {"W(110)": {"cell": "1.13 nm², 64 atoms before the gas, 3×3 k-points and 540 eV", "doubts": ["Some of these results are doubtful; see the notes after them."], "whole_molecule": {"held_by": "4 bonds between its W and the face's W, 3 bonds between its O and the face's W and 3 bonds between its Cl and the face's W", "shortest_distances_Å": {"its W to the face's W": 2.63, "its O to the face's W": 2.06, "its Cl to the face's W": 2.44}, "its_most_stretched_bond": "W–O, by 25%", "bader_charge_of_the_bound_molecule_e": -1.97, "binding_energy_eV": {"r²SCAN+rVV10": -5.27, "rev-vdW-DF2": -4.69, "optB88-vdW": -4.59, "spread": "0.68 eV (13%)"}, "vibrations": "calculated", "desorption": {"log10_prefactor_per_second_at_400_C": 17.9, "log10_rate_constant_per_second": {"r²SCAN+rVV10": [-31.8, -20.7, -13.7], "rev-vdW-DF2": [-26.1, -16.3, -10.1], "optB88-vdW": [-25.1, -15.5, -9.5], "spread": [6.7, 5.2, 4.2]}}}, "fastest_reaction_by_r²SCAN+rVV10_at_400_C": {"equation": "WOCl₄ → WOCl* + Cl* + Cl* + Cl*, in which further bonds part too", "doubts": ["Some of these results are doubtful; see the notes after them."], "sort": "scission of its W–Cl bond", "bader_charge_of_the_gas's_atoms_at_its_end_e": -2.78, "reaction_energy_eV": {"r²SCAN+rVV10": -7.42, "rev-vdW-DF2": -6.68, "optB88-vdW": -6.51, "spread": "0.91 eV (12%)"}, "vibrations": "calculated", "notes_on_the_results": {"doubts": ["No barrier was found on the path to its product, so its rate is an upper limit.", "Bonds other than its own changed too, and the energies include that.", "Its reaction energy is that of a lower form of the product, to which no way was calculated."]}}, "log10_rate_of_the_fastest_reaction_per_site_per_second": {"r²SCAN+rVV10": [4.1, 4.0, 4.0], "rev-vdW-DF2": [4.1, 4.0, 4.0], "optB88-vdW": [4.1, 4.0, 4.0], "spread": [0.0, 0.0, 0.0]}, "other_reactions": [{"equation": "WOCl₄ → WCl₄* + O*", "r²SCAN+rVV10": {"reaction_energy_eV": -6.4}, "notes_on_the_results": {"doubts": ["No path was found."]}}], "notes_on_the_results": {"doubts": ["The bound molecule has a bond far longer than in the gas (W–O, by 25%), so it's only loosely called whole."]}}, "Al₂O₃": {"cell": "1.11 nm², 111 atoms before the gas, 1×1 k-points and 540 eV", "doubts": ["Some of these results are doubtful; see the notes after them."], "whole_molecule": {"held_by": "1 bond between its W and the face's O, 2 hydrogen bonds between its Cl and the face's H and 1 hydrogen bond between its O and the face's H", "shortest_distances_Å": {"its W to the face's O": 2.02, "its Cl to the face's H": 2.09, "its O to the face's H": 2.17}, "its_most_stretched_bond": "W–Cl, by 12%", "bader_charge_of_the_bound_molecule_e": -0.21, "binding_energy_eV": {"r²SCAN+rVV10": -1.79, "rev-vdW-DF2": -1.46, "optB88-vdW": -1.69, "HSE06-D3(BJ)": -1.96, "ωB97M-V": -1.88, "spread": "0.50 eV (28%)"}, "vibrations": "calculated", "desorption": {"log10_prefactor_per_second_at_400_C": 17.8, "log10_rate_constant_per_second": {"r²SCAN+rVV10": [2.3, 5.7, 7.9], "rev-vdW-DF2": [5.4, 8.2, 9.9], "optB88-vdW": [3.2, 6.5, 8.5], "HSE06-D3(BJ)": [0.6, 4.5, 6.9], "ωB97M-V": [1.3, 5.0, 7.3], "spread": [4.8, 3.7, 3.0]}}}, "fastest_reaction_by_r²SCAN+rVV10_at_400_C": {"equation": "O–H* + WOCl₄ → O–WOCl₃* + HCl", "sort": "exchange of its Cl with the face's O–H", "lengths_at_its_top_Å": {"O–H, parting": 1.26, "H–Cl, forming": 1.52, "W–O, forming": 1.88}, "barrier_eV": {"r²SCAN+rVV10": 0.41, "rev-vdW-DF2": 0.37, "optB88-vdW": 0.39, "HSE06-D3(BJ)": 0.45, "ωB97M-V": 0.53, "spread": "0.16 eV (39%)"}, "top_eV": {"r²SCAN+rVV10": -1.37, "rev-vdW-DF2": -1.09, "optB88-vdW": -1.3, "HSE06-D3(BJ)": -1.5, "ωB97M-V": -1.36, "spread": "0.41 eV (30%)"}, "reaction_energy_with_the_by_product_in_the_gas_eV": {"r²SCAN+rVV10": -1.25, "rev-vdW-DF2": -1.05, "optB88-vdW": -1.2, "HSE06-D3(BJ)": -1.44, "ωB97M-V": -1.41, "spread": "0.39 eV (31%)"}, "desorption_barrier_of_the_by_product_eV": {"r²SCAN+rVV10": 0.52, "rev-vdW-DF2": 0.43, "optB88-vdW": 0.53, "HSE06-D3(BJ)": 0.53, "ωB97M-V": 0.55, "spread": "0.12 eV (23%)"}, "vibrations": "calculated", "log10_prefactor_per_second_at_400_C": 13.4}, "log10_rate_of_the_fastest_reaction_per_site_per_second": {"r²SCAN+rVV10": [4.1, 4.0, 4.0], "rev-vdW-DF2": [4.1, 4.0, 4.0], "optB88-vdW": [4.1, 4.0, 4.0], "HSE06-D3(BJ)": [4.1, 4.0, 4.0], "ωB97M-V": [4.1, 4.0, 4.0], "spread": [0.0, 0.0, 0.0]}, "other_reactions": [{"equation": "WOCl₄ → WOCl₃* + Cl*, with one of the face's O pulled off it and onto the W in the product's settled form", "doubts": ["Some of these results are doubtful; see the notes after them."], "r²SCAN+rVV10": {"reaction_energy_eV": -2.26}, "notes_on_the_results": {"doubts": ["At 400 °C its product mostly falls back.", "Its reaction energy is that of a lower form of the product, to which no way was calculated."]}}], "notes_on_the_results": {"doubts": ["One of the face's protons moved to, or well towards, another atom under the bound molecule. The binding includes that, and no barrier to it was searched for."]}}}, "co_reactant_on_the_clean_surface": {"W(110)": {"cell": "1.13 nm², 64 atoms before the gas, 3×3 k-points and 510 eV", "doubts": ["Some of these results are doubtful; see the notes after them."], "whole_molecule": {"held_by": "2 bonds between its H and the face's W", "shortest_distances_Å": {"its H to the face's W": 1.87}, "its_most_stretched_bond": "H–H, by 21%", "bader_charge_of_the_bound_molecule_e": -0.18, "binding_energy_eV": {"r²SCAN+rVV10": -0.57, "rev-vdW-DF2": -0.42, "optB88-vdW": -0.35, "spread": "0.22 eV (39%)"}, "vibrations": "calculated", "desorption": {"log10_prefactor_per_second_at_400_C": 14.6, "log10_rate_constant_per_second": {"r²SCAN+rVV10": [9.7, 10.8, 11.5], "rev-vdW-DF2": [11.1, 11.9, 12.4], "optB88-vdW": [11.8, 12.5, 12.8], "spread": [2.1, 1.7, 1.3]}}}, "fastest_reaction_by_r²SCAN+rVV10_at_400_C": {"equation": "H₂ → H* + H*", "doubts": ["Some of these results are doubtful; see the notes after them."], "sort": "scission of its H–H bond", "lengths_at_its_top_Å": {"H–H, parting": 1.04}, "bader_charge_of_the_gas's_atoms_at_its_end_e": -0.98, "barrier_eV": {"r²SCAN+rVV10": 0.03, "rev-vdW-DF2": 0.04, "optB88-vdW": 0.05, "spread": "0.02 eV"}, "top_eV": {"r²SCAN+rVV10": -0.55, "rev-vdW-DF2": -0.38, "optB88-vdW": -0.3, "spread": "0.25 eV (45%)"}, "reaction_energy_eV": {"r²SCAN+rVV10": -1.77, "rev-vdW-DF2": -1.44, "optB88-vdW": -1.34, "spread": "0.43 eV (24%)"}, "vibrations": "calculated", "log10_prefactor_per_second_at_400_C": 13.0, "notes_on_the_results": {"doubts": ["By r²SCAN+rVV10 at 400 °C its H could return within a second, so its rate holds only if that H is carried off."]}}, "log10_rate_of_the_fastest_reaction_per_site_per_second": {"r²SCAN+rVV10": [6.2, 6.2, 6.1], "rev-vdW-DF2": [6.2, 6.1, 6.0], "optB88-vdW": [6.2, 6.0, 5.8], "spread": [0.0, 0.2, 0.3]}, "notes_on_the_results": {"doubts": ["The bound molecule has a bond far longer than in the gas (H–H, by 21%), so it's only loosely called whole."]}}}, "comparison": {"about": "These are calculated steps on ideal slabs, and no forecast of whether or where a film grows, even where the methods agree. A rule that we built on such steps called 22 of 50 published cases of selective deposition rightly (44%), where always saying “no selectivity” gets 25. What follows comes from the same states as the rates above. The precursor's uptake is how often an empty site gains it for at least a second. Where the bound molecule stays that long, every collision is assumed to count, less any that a calculated saddle before that state turns back. Otherwise it's the collisions times the chance of its likeliest reaction that leaves its central atom there. It has a range where a product can fall back or carry that atom off, or where the whole molecule, if it ignored its neighbours, would fill most sites but leaves within a second, as the further step that uses that state up takes a second or no time. Where r²SCAN+rVV10 has a by-product leave within that second, its calculated exit is the further step, and gives no range.", "log10_of_the_precursor's_uptake_on_W(110)_over_that_on_Al₂O₃": {"r²SCAN+rVV10": [0.0, 0.0, 0.0], "rev-vdW-DF2": [0.0, 0.0, 0.0], "optB88-vdW": [0.0, 0.0, 0.0], "spread": [0.0, 0.0, 0.0]}, "at_400_C": "By r²SCAN+rVV10, on W(110) the precursor binds by 5.3 eV and stays, and is assumed to be taken up at every collision, which is an upper limit, as any barrier on its way in is left out. On W(110) its bound state already has a bond far longer than in the gas, and so is partly reacted. On Al₂O₃ the precursor is taken up by reacting (O–H* + WOCl₄ → O–WOCl₃* + HCl), at about 10^4 s⁻¹. Its calculated uptake is within tenfold on the two by all 3 methods. It's over 1 s⁻¹ on both by all 3 methods."}, "run_times": {"about": "Measured hours of all the calculations that this pair draws on, most of which other records share. A card is a GPU.", "programs": ["dft", "dft", "PET-MAD-S 1.6.0", "simple-dftd3 1.7"], "r²SCAN+rVV10": {"core_hours": 396.11}, "rev-vdW-DF2": {"core_hours": 21.36}, "optB88-vdW": {"core_hours": 22.49}, "HSE06-D3(BJ)": {"core_hours": 23.07}, "ωB97M-V": {"core_hours": 47.82, "card_hours": 0.01}, "searches, and other runs": {"core_hours": 173.21, "card_hours": 0.11}}}